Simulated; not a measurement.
{"material": "amorphous SiO₂/largely crystalline HfO₂ with an oxide layer of 75% Ag and 25% Ti", "family": "dipole layers between amorphous silica and largely crystalline hafnia", "design": {"dopant": "Ag", "codopant": "Ti", "share": 25}, "added_cations_1e14_per_cm2": {"Ag": 5.44, "Ti": 1.81}, "method": "Learned potentials made this structure. NEP89 quenched the two films, and PET-MAD relaxed them, and then, with every mass set to 25 u, melted the middle of the stack at 5000 K, held it at 3200 K for 4.5 ps, cooled it to 1400 K in 9 ps and then to 100 K, and relaxed it. r²SCAN at 500 eV (PAW, Γ point, dipole correction) then relaxed it for up to 12 steps, towards 0.12 eV/Å. Atoms tagged 0 stayed where the potentials put them, and those tagged 2 moved as one body. The undoped stacks' and crystalline oxides' values were calculated beforehand in the DFT code, with the same PAW files. A threshold shift is the vacuum step of a blank, which is the same stack with a layer of HfO₂, less this stack's.", "check_against_measurements": "This method missed its check: for six elements, differences between mean shifts were 0.32 V off, where 0.25 was allowed and predicting no change gives 0.44. That supports a large change's direction, and not its size. The other quantities are unchecked. No measured shift was compared for Ag. Measured with Ti alone, in other stacks: about +0.25 V for 1 nm of its oxide (Maeng et al., Applied Physics Letters 96, 082905, 2010).", "limits": "There is no silicon channel, gate metal or fixed charge, and the layer was put at the interface by hand. The potentials have no explicit long-range electrostatics. PET-MAD's energies favour large dipoles more than r²SCAN's do, so it probably exaggerates differences between layers. The slab's free faces can set its gap. The melt's height is fixed by an assumed volume for each oxide, which the added thickness mostly repeats.", "note": "This is one small glass. Its step scatters from glass to glass by 0.6 to 1.2 V, depending on the layer, so only the mean of many is a prediction. A state's shares are as the DFT code divides it among the atoms, and another division would give other shares.", "zero_of_the_shifts": "The blank only adds HfO₂ to HfO₂, which should shift nothing, yet its vacuum step lies 0.26 ± 0.05 V from that of the stack with no layer, for an unknown cause. So the zero of these shifts is unsure by about that much, and those from the blank were mostly more negative than the measured ones.", "threshold_shift_of_all_cells_V": {"mean": -0.882, "standard_error": 0.079, "cells": 122, "mean_from_the_stack_with_no_layer": -0.603}, "r2SCAN": {"vacuum_step_hafnia_less_silica_eV": -0.956, "slab_gap_eV": 2.473, "highest_filled_state_shares": {"O": 0.3, "Si": 0.01, "Hf": 0.01, "Ag": 0.67, "Ti": 0.0}, "lowest_empty_state_shares": {"O": 0.38, "Si": 0.04, "Hf": 0.01, "Ag": 0.56, "Ti": 0.01}, "threshold_shift_V": -0.82, "largest_force_left_eV_per_angstrom": 0.06, "dopants": {"Ag": {"effective_coordination_number": 3.56, "oxygen_bond_angstrom": 2.364, "share_of_its_oxygens_on_Si": 0.65, "share_of_its_oxygens_on_Hf": 0.41}, "Ti": {"effective_coordination_number": 4.14, "oxygen_bond_angstrom": 1.849, "share_of_its_oxygens_on_Si": 0.25, "share_of_its_oxygens_on_Hf": 0.62}}, "Si_O_Si_bridges": 43, "oxygens_on_one_Si": 10, "O_O_bonds": 0}, "structure_from_the_learned_potentials": {"cell_angstrom": [10.5, 10.5, 29.0], "elements": "O O Si O Si Si Si O O O O Si O O O O O O O Si O Si O Si O Si Si O O Si O Si O O O O O Si O O Si O Si Si O O Si O O O O Si Si O O O Si O Si O O O O O O O O Si O Si Si O O O O O Hf O O Hf Hf Hf O O Hf O O O O O Hf O O Hf Hf Hf Hf O O O O O Hf O Hf O O O Hf O O O O O O O Hf Hf Hf Hf Hf O Hf Hf O O O O O O Hf O O Hf O O O Hf O O Hf O O O O Ag O Ag Ti O Ag O Ag O O Ti O Ag Ag", "tags": "101011100100100101101010100100100100001110111010000001001110011101100010112121111111211222211212121111211221211222221111112121111111211112211111111111111111111", "positions_angstrom": [[3.707, 1.188, 9.913], [4.858, 1.587, 7.615], [4.899, 6.747, 9.483], [4.294, 5.002, 6.693], [0.93, 3.28, 11.212], [3.486, 1.764, 11.424], [3.513, 1.048, 17.458], [9.667, 4.363, 6.098], [8.791, 8.791, 8.241], [1.857, 1.986, 11.466], [9.619, 6.216, 7.761], [8.195, 3.984, 6.718], [3.98, 5.712, 10.311], [8.882, 0.385, 5.146], [7.023, 5.058, 6.362], [0.07, 3.24, 9.804], [2.601, 3.229, 5.882], [4.033, 0.878, 12.615], [8.71, 1.126, 12.232], [2.325, 1.642, 5.982], [4.354, 10.202, 17.312], [7.65, 1.052, 5.992], [9.665, 9.307, 12.104], [9.894, 7.629, 8.497], [5.903, 8.232, 12.947], [5.708, 5.776, 6.95], [1.197, 8.036, 6.222], [8.086, 3.155, 10.881], [0.794, 8.129, 7.819], [0.125, 5.529, 6.667], [5.512, 7.894, 10.393], [8.999, 10.402, 8.247], [2.305, 1.253, 7.586], [4.055, 5.364, 12.936], [0.942, 1.291, 5.24], [7.701, 0.554, 7.544], [5.988, 5.991, 8.538], [3.509, 1.893, 8.492], [9.23, 0.28, 9.807], [7.763, 7.157, 11.379], [3.569, 4.722, 11.564], [0.524, 9.231, 5.369], [6.595, 8.276, 11.524], [10.372, 8.361, 13.231], [10.3, 3.292, 12.366], [8.339, 3.732, 8.315], [8.765, 2.723, 12.308], [3.242, 3.494, 8.502], [4.696, 9.592, 7.058], [5.389, 7.23, 6.288], [7.774, 2.646, 5.939], [4.857, 0.524, 6.357], [4.173, 8.086, 6.966], [9.246, 5.312, 10.414], [3.883, 7.493, 8.46], [3.593, 0.827, 5.373], [9.036, 3.85, 9.772], [1.45, 8.605, 13.263], [9.276, 6.693, 11.204], [1.544, 5.079, 7.327], [6.196, 0.616, 5.459], [7.244, 9.71, 11.15], [4.199, 3.243, 11.409], [10.08, 6.831, 12.596], [0.556, 6.672, 5.601], [10.163, 7.563, 10.091], [1.921, 4.582, 11.335], [10.387, 0.167, 5.726], [2.803, 8.039, 6.105], [2.924, 4.26, 7.097], [8.725, 10.344, 11.304], [10.269, 0.291, 7.337], [4.909, 2.791, 20.632], [8.418, 1.103, 21.079], [6.029, 4.533, 22.03], [4.998, 6.298, 20.579], [1.754, 6.279, 23.007], [3.086, 4.632, 19.29], [2.814, 1.046, 18.983], [1.558, 6.339, 19.26], [6.907, 6.229, 17.154], [6.462, 2.902, 17.489], [2.495, 6.328, 17.359], [8.425, 7.929, 21.062], [9.439, 1.031, 22.785], [7.177, 2.464, 19.36], [0.336, 0.859, 19.721], [6.028, 1.032, 22.037], [8.225, 2.78, 23.131], [3.084, 8.031, 22.968], [6.917, 6.285, 21.412], [6.593, 2.611, 15.538], [0.418, 8.093, 19.776], [1.754, 9.776, 23.01], [4.032, 8.047, 21.132], [6.918, 2.782, 21.412], [1.196, 2.728, 19.503], [8.223, 6.275, 23.127], [7.662, 9.738, 19.508], [10.211, 3.098, 15.62], [3.055, 8.069, 19.284], [9.671, 9.814, 17.964], [9.441, 4.531, 22.772], [5.41, 7.534, 17.145], [8.661, 9.674, 16.065], [3.08, 1.029, 22.958], [0.003, 2.773, 22.068], [6.841, 9.579, 15.407], [6.918, 9.783, 21.415], [8.404, 4.494, 20.988], [9.174, 0.722, 14.854], [8.223, 9.777, 23.138], [0.002, 6.278, 22.071], [0.002, 9.777, 22.08], [6.027, 8.033, 22.039], [0.714, 4.526, 23.844], [4.035, 4.566, 21.128], [4.026, 1.022, 21.152], [5.753, 8.053, 14.905], [9.132, 4.709, 19.053], [3.446, 4.498, 17.296], [8.211, 7.842, 17.119], [9.44, 8.031, 22.78], [8.947, 8.087, 19.018], [3.082, 4.533, 22.956], [1.74, 9.235, 17.354], [4.423, 2.416, 17.472], [2.499, 9.847, 21.12], [10.139, 6.3, 18.294], [2.704, 4.004, 15.437], [3.558, 8.335, 17.206], [4.974, 9.804, 20.573], [0.714, 1.031, 23.854], [8.82, 0.977, 19.016], [7.956, 4.379, 17.374], [6.712, 6.321, 15.166], [2.504, 6.334, 21.152], [1.753, 2.778, 23.005], [0.713, 8.025, 23.852], [7.597, 6.325, 19.283], [1.433, 9.723, 19.233], [5.424, 4.742, 17.429], [9.758, 2.824, 18.788], [0.571, 4.636, 19.921], [2.462, 2.694, 21.136], [2.831, 7.034, 13.282], [8.05, 1.336, 17.119], [0.528, 7.467, 16.271], [1.482, 2.794, 15.876], [3.776, 8.25, 15.19], [1.919, 7.169, 10.678], [1.708, 3.275, 17.628], [5.364, 1.635, 14.088], [9.693, 8.496, 14.711], [8.075, 3.191, 13.661], [8.57, 2.287, 15.332], [2.435, 1.203, 16.203], [2.843, 10.242, 14.198], [5.943, 4.456, 13.952]]}, "structure_after_r2SCAN": {"cell_angstrom": [10.5, 10.5, 29.0], "elements": "O O Si O Si Si Si O O O O Si O O O O O O O Si O Si O Si O Si Si O O Si O Si O O O O O Si O O Si O Si Si O O Si O O O O Si Si O O O Si O Si O O O O O O O O Si O Si Si O O O O O Hf O O Hf Hf Hf O O Hf O O O O O Hf O O Hf Hf Hf Hf O O O O O Hf O Hf O O O Hf O O O O O O O Hf Hf Hf Hf Hf O Hf Hf O O O O O O Hf O O Hf O O O Hf O O Hf O O O O Ag O Ag Ti O Ag O Ag O O Ti O Ag Ag", "tags": "101011100100100101101010100100100100001110111010000001001110011101100010112121111111211222211212121111211221211222221111112121111111211112211111111111111111111", "positions_angstrom": [[3.656, 1.222, 9.933], [4.858, 1.587, 7.615], [4.889, 6.75, 9.488], [4.294, 5.002, 6.693], [0.85, 3.361, 11.235], [3.384, 1.807, 11.436], [3.207, 1.179, 17.437], [9.667, 4.363, 6.098], [8.791, 8.791, 8.241], [1.76, 2.052, 11.46], [9.619, 6.216, 7.761], [8.195, 3.984, 6.718], [3.994, 5.727, 10.342], [8.882, 0.385, 5.146], [7.023, 5.058, 6.362], [0.01, 3.333, 9.824], [2.601, 3.229, 5.882], [3.87, 0.877, 12.621], [8.726, 1.16, 12.246], [2.325, 1.642, 5.982], [4.044, 10.328, 17.311], [7.65, 1.052, 5.992], [9.582, 9.318, 12.07], [9.894, 7.629, 8.497], [5.771, 8.343, 12.922], [5.708, 5.776, 6.95], [1.197, 8.036, 6.222], [8.017, 3.142, 10.87], [0.794, 8.129, 7.819], [0.125, 5.529, 6.667], [5.46, 7.951, 10.362], [8.999, 10.402, 8.247], [2.305, 1.253, 7.586], [3.914, 5.418, 12.971], [0.942, 1.291, 5.24], [7.701, 0.554, 7.544], [5.988, 5.991, 8.538], [3.509, 1.893, 8.492], [9.206, 0.301, 9.802], [7.681, 7.265, 11.38], [3.481, 4.778, 11.578], [0.524, 9.231, 5.369], [6.505, 8.373, 11.514], [10.197, 8.393, 13.262], [10.207, 3.375, 12.385], [8.339, 3.732, 8.315], [8.686, 2.756, 12.314], [3.242, 3.494, 8.502], [4.696, 9.592, 7.058], [5.389, 7.23, 6.288], [7.774, 2.646, 5.939], [4.857, 0.524, 6.357], [4.173, 8.086, 6.966], [9.067, 5.358, 10.435], [3.883, 7.493, 8.46], [3.593, 0.827, 5.373], [8.963, 3.887, 9.791], [1.277, 8.617, 13.341], [9.177, 6.745, 11.207], [1.544, 5.079, 7.327], [6.196, 0.616, 5.459], [7.166, 9.808, 11.148], [4.094, 3.285, 11.455], [9.931, 6.86, 12.631], [0.556, 6.672, 5.601], [10.135, 7.544, 10.097], [1.841, 4.659, 11.334], [10.387, 0.167, 5.726], [2.803, 8.039, 6.105], [2.924, 4.26, 7.097], [8.669, 10.395, 11.294], [10.269, 0.291, 7.337], [4.57, 2.909, 20.612], [8.068, 1.227, 21.063], [5.68, 4.654, 22.011], [4.656, 6.421, 20.562], [1.405, 6.401, 22.988], [2.768, 4.765, 19.27], [2.474, 1.178, 18.941], [1.24, 6.453, 19.245], [6.609, 6.346, 17.141], [6.168, 3.021, 17.458], [2.182, 6.45, 17.336], [8.071, 8.052, 21.049], [9.09, 1.152, 22.766], [6.859, 2.594, 19.335], [0.013, 0.975, 19.737], [5.678, 1.154, 22.018], [7.876, 2.902, 23.112], [2.734, 8.152, 22.949], [6.568, 6.407, 21.393], [6.356, 2.712, 15.506], [0.096, 8.203, 19.781], [1.405, 9.898, 22.991], [3.684, 8.173, 21.12], [6.568, 2.903, 21.393], [0.877, 2.839, 19.48], [7.874, 6.396, 23.108], [7.336, 9.86, 19.496], [9.929, 3.253, 15.631], [2.731, 8.19, 19.255], [9.395, 9.923, 17.998], [9.092, 4.652, 22.753], [5.12, 7.653, 17.131], [8.419, 9.78, 16.072], [2.73, 1.15, 22.939], [-0.347, 2.894, 22.05], [6.609, 9.703, 15.39], [6.568, 9.904, 21.396], [8.059, 4.604, 20.972], [8.995, 0.822, 14.894], [7.873, 9.898, 23.119], [-0.348, 6.4, 22.052], [-0.348, 9.898, 22.061], [5.677, 8.154, 22.02], [0.365, 4.647, 23.826], [3.693, 4.685, 21.12], [3.682, 1.144, 21.146], [5.518, 8.181, 14.876], [8.815, 4.815, 19.048], [3.154, 4.63, 17.286], [7.927, 7.96, 17.119], [9.09, 8.152, 22.762], [8.631, 8.204, 19.025], [2.732, 4.654, 22.938], [1.434, 9.342, 17.313], [4.125, 2.54, 17.447], [2.156, 9.966, 21.098], [9.826, 6.409, 18.285], [2.412, 4.155, 15.422], [3.266, 8.46, 17.178], [4.633, 9.926, 20.556], [0.365, 1.152, 23.835], [8.512, 1.097, 19.019], [7.656, 4.494, 17.358], [6.457, 6.452, 15.161], [2.164, 6.457, 21.138], [1.404, 2.899, 22.986], [0.364, 8.147, 23.833], [7.279, 6.434, 19.27], [1.094, 9.833, 19.189], [5.129, 4.856, 17.407], [9.452, 2.937, 18.761], [0.249, 4.748, 19.915], [2.129, 2.822, 21.121], [2.658, 7.025, 13.43], [7.765, 1.428, 17.107], [0.228, 7.399, 16.211], [1.196, 2.936, 15.85], [3.546, 8.399, 15.164], [1.901, 7.463, 10.888], [1.416, 3.403, 17.606], [5.153, 1.67, 14.1], [9.456, 8.589, 14.704], [7.913, 3.218, 13.627], [8.33, 2.375, 15.342], [2.139, 1.336, 16.173], [2.547, 10.388, 14.25], [5.802, 4.508, 13.926]]}, "run_times": ["melt and quench of 2 cells with the learned potential PET-MAD, 64 runs (159 atoms): 2,038 to 5,096 s each on 4 vCPUs (AMD EPYC, Intel Xeon).", "r²SCAN relaxation, 122 runs (159 atoms): 91 to 1,051 s each on 16 vCPUs (AMD EPYC, Intel Xeon).", "HSE06 single point, 4 runs (159 atoms): 439 to 852 s each on 16 vCPUs (AMD EPYC, Intel Xeon)."]}